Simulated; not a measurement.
{"title": "A matched pair for the selective deposition of HfO₂: HfI₄, with no inhibitor, on TiSi₂(001) and on SiO₂", "precursor": "HfI₄ [hafnium tetraiodide]", "series": ["Selective deposition: HfI₄ [hafnium tetraiodide], with no inhibitor, on two surfaces. The first is each member in turn, and the second is amorphous SiO₂ with 4.1 OH per nm²", "Selective deposition: each precursor, with no inhibitor, on two surfaces. The first is bare C54-TiSi₂(001), and the second is amorphous SiO₂ with 4.1 OH per nm²"], "method": "Plane-wave PAW DFT, on periodic slabs. Learned potentials quenched any glass and proposed the poses and paths, and r²SCAN+rVV10 refined the lowest, so it gives the structures, bond lengths and charges. The other functionals' energies are single points on those structures, with hybrids only where the slab has a gap. A lower pose or path may exist, and only a few sorts of first reaction were searched.", "known_errors": "Such calculations failed our test of whether they predict a measured selectivity. A kinetic rule, which we fixed beforehand, turned their energies into a call of growth on one surface, on the other, or with no selectivity. It was right for 22 of 50 published cases (44%), where always saying “no selectivity” is right for 25. Of the 25 selective cases it got 6 and had 3 backwards, and it called 9 of the other 25 selective. Where all the functionals agreed it was right for 19 of 38. On 24 further cases it got 11, as does that same guess. This tests the slabs, the energies and that rule together, and says nothing of any one energy's accuracy. The simpler comparisons of rates that are given here weren't tested themselves, and neither they nor the methods' agreement should be read as a forecast of whether or where a film grows. Each surface is one small, ideal patch, which is taken to stay as it is. A rate is that of the most reactive site that was found, however scarce, so a face with few such sites can seem as reactive as one with many. Steps, grain boundaries, dirt, later reactions, the precursor's decomposition in the gas and the growth of nuclei are left out, so a ratio of first steps' rates isn't a film's selectivity. This method's transition states missed our check against measurements: r²SCAN+rVV10 put 18 of 19, mostly of small molecules on silicon and metals, lower against the gas than experiments do, and was off by 0.38 eV on average (76% of their mean size, or 3.7 decades in a rate at 250 °C), and rev-vdW-DF2 by 0.30 eV (59%). A second check judged r²SCAN+rVV10's mean errors by pass marks that we fixed beforehand. Its measurements are mostly of small molecules, and its desorptions mostly of weakly bound ones, near 200 K. The 55 free-energy barriers to desorption from metals were 22% off, mostly too high, which passes, but is no better than guessing one value for all (rev-vdW-DF2 was 30% off, mostly too low, and misses). Without Au and Ag r²SCAN+rVV10's error is 32%, which would miss. The 31 on bare oxides and graphite were 18% off, which passes (rev-vdW-DF2 was 29% off, and misses). The 20 prefactors of desorption were 1.5 decades off, mostly too high, which only just passes, but is no better than guessing one value for all. The 16 free-energy barriers to a first reaction on metals were 26% off, mostly too low, which misses (rev-vdW-DF2 was 26% off, mostly too low, and misses). The 14 free-energy barriers to a layer's decomposition on metals were 51% off, mostly too high, which misses, and is no better than guessing one value for all (rev-vdW-DF2 was 50% off, and misses). The worst was four times too high, in a perfect layer that left its fragments no free site, and 3 more layers gave no value. The 10 chances that a precursor reacts at a collision were 4.2 decades off, too high in 8, which misses, and is no better than guessing one value for all (rev-vdW-DF2 was 4.0 decades off, too high in 8, and misses). About half of those references are our estimates from the dose that saturates a face, whereas the calculation is for its best site. The 12 chances that H₂ or CH₄ reacts at a collision with a metal were 1.6 decades off, too high in 12, which passes (rev-vdW-DF2 was 1.0 decades off, too high in 10, and passes). The 43 full layers' densities were 27% off, which misses. On metals the outcome was right for 42 of 43 molecules that react on heating, and 18 of 27 that leave whole, which misses. Another 5 of its slowest cases hadn't ended. No rate was checked for a precursor of Mo, Ru or Hf, on a native oxide, or for any precursor on a layer. The TiSi₂(001) slab isn't in its lowest form. The values here count from the slab as it was prepared, unless they say otherwise. We didn't test whether a state has taken a lower form. The SiO₂ slab isn't in its lowest form. The values here count from the slab as it was prepared, unless they say otherwise.", "definitions": "Energies are electronic ones, in eV, with no zero-point term. A binding energy, a top and a reaction energy count from the surface and the molecule apart, and are negative where they lie lower. A reaction's top is its highest saddle, or what stands in for one, and its products may lie higher still. Its barrier is that top above the whole molecule's bound state, as it's given. No barrier was searched between that state and the gas or a path's start, so the desorption barrier is taken as the binding's size. A reaction's values are those of the site where its path was followed, and its product may lie lower at another. A table of the fastest reaction's rates takes each method's own fastest at each temperature. A star marks what is bound to the surface, and ·H a molecule or ligand that has taken up a hydrogen.", "rates": {"about": "Rates are by transition-state theory, from each named method's energies on r²SCAN+rVV10's structures, with a value for each temperature. The spread is the range of the methods' logarithms. rev-vdW-DF2 and optB88-vdW are close kin, so their agreement shows little. Gases are ideal, with their translation, rigid rotation, symmetry number and spin. Calculated vibrations are r²SCAN+rVV10's harmonic ones, of the whole molecule and of the surface's light atoms that it engages. A small imaginary one counts as real, and any under 50 cm⁻¹ is raised to that. Every site is taken to cover 0.2 nm², to match the calculated one, to ignore its neighbours and to trap each molecule that strikes it while it's empty. Desorption follows from that by detailed balance. “At once” marks a constant over kT/h, about 10¹³ s⁻¹, where this theory fails and no spread is given. A reaction's rate is how fast an unreacted site is converted for good, if that were its only reaction. A product can fall back until its by-product leaves, or until a further step uses it up, which is assumed to take a second. Only the time that a site spends unreacted is counted, so a rate can exceed that step's. The rate includes the wait for a molecule, so it can't exceed the collisions, and methods that all reach that limit may still differ on the barrier. Tunnelling, other conformers and a weakly bound molecule's free gliding are left out, so the spread isn't the whole error. These are single steps on an ideal face, and not rates of growth.", "celsius": [150, 250, 350], "pressures_Pa": {"precursor": 10}}, "surfaces": {"TiSi₂(001)": {"is": "bare C54-TiSi₂(001)", "note": "This four-layer slab takes a slight (2×1) distortion, which is calculated and not a measured one.", "work_function_eV": {"r²SCAN+rVV10": 3.84}}, "SiO₂": {"is": "amorphous SiO₂ with 4.1 OH per nm²", "note": "This is one patch of 1.5 nm² of one glass, whose sites differ from each other and from other patches'. It has strained small rings, and hollows about 5 Å deep.", "its_form_here": "These are the values of another form of the surface, 0.02 eV below the prepared one in r²SCAN+rVV10, to which it relaxed once a molecule was taken off.", "slab's_band_edges_from_the_vacuum_eV": {"r²SCAN+rVV10": {"highest_filled": -7.92, "lowest_empty": -1.74}, "HSE06-D3(BJ)": {"highest_filled": -8.86, "lowest_empty": -1.55}}}}, "precursor_on_the_clean_surfaces": {"TiSi₂(001)": {"cell": "1.57 nm², 96 atoms before the gas, 3×3 k-points and 510 eV", "whole_molecule": {"held_by": "2 bonds between its Hf and the face's Si and 4 bonds between its I and the face's Ti", "shortest_distances_Å": {"its Hf to the face's Si": 2.58, "its I to the face's Ti": 2.85}, "its_most_stretched_bond": "Hf–I, by 15%", "bader_charge_of_the_bound_molecule_e": -0.77, "binding_energy_eV": {"r²SCAN+rVV10": -4.85, "rev-vdW-DF2": -4.61, "optB88-vdW": -4.53, "spread": "0.32 eV (7%)"}, "vibrations": "calculated", "desorption": {"log10_prefactor_per_second_at_250_C": 18.7, "log10_rate_constant_per_second": {"r²SCAN+rVV10": [-37.6, -26.8, -19.5], "rev-vdW-DF2": [-34.9, -24.6, -17.7], "optB88-vdW": [-33.9, -23.8, -17.0], "spread": [3.7, 3.0, 2.5]}}}, "fastest_reaction_by_r²SCAN+rVV10_at_250_C": {"equation": "HfI₄ → HfI₃* + I*", "doubts": ["Some of these results are doubtful; see the notes after them."], "sort": "scission of its Hf–I bond", "lengths_at_its_top_Å": {"Hf–I, parting": 5.27}, "bader_charge_of_the_gas's_atoms_at_its_end_e": -0.78, "barrier_eV": {"r²SCAN+rVV10": 0.57, "rev-vdW-DF2": 0.47, "optB88-vdW": 0.43, "spread": "0.14 eV (25%)"}, "top_eV": {"r²SCAN+rVV10": -4.28, "rev-vdW-DF2": -4.15, "optB88-vdW": -4.1, "spread": "0.18 eV (4%)"}, "reaction_energy_eV": {"r²SCAN+rVV10": -4.55, "rev-vdW-DF2": -4.35, "optB88-vdW": -4.32, "spread": "0.23 eV (5%)"}, "vibrations": "calculated", "log10_prefactor_per_second_at_250_C": 12.9, "notes_on_the_results": {"doubts": ["By r²SCAN+rVV10 at 250 °C its product mostly falls back, so its rate rests on the assumed further step, and would be higher if that is quicker, as when its parts move apart on the metal or one of them desorbs.", "Its saddle is very loose, or another motion's."]}}, "log10_rate_of_the_fastest_reaction_per_site_per_second": {"r²SCAN+rVV10": [-2.8, -2.1, -1.7], "rev-vdW-DF2": [-2.4, -1.8, -1.4], "optB88-vdW": [-1.8, -1.3, -1.0], "spread": [1.0, 0.8, 0.7]}}, "SiO₂": {"cell": "1.45 nm², 101 atoms before the gas, 1×1 k-points and 540 eV", "whole_molecule": {"held_by": "2 bonds between its Hf and the face's O and 1 hydrogen bond between its I and the face's H", "shortest_distances_Å": {"its Hf to the face's O": 2.27, "its I to the face's H": 2.64}, "its_most_stretched_bond": "Hf–I, by 6%", "bader_charge_of_the_bound_molecule_e": -0.02, "binding_energy_eV": {"r²SCAN+rVV10": -1.35, "rev-vdW-DF2": -1.09, "optB88-vdW": -1.35, "HSE06-D3(BJ)": -1.64, "ωB97M-V": -1.52, "spread": "0.55 eV (41%)"}, "vibrations": "calculated", "desorption": {"log10_prefactor_per_second_at_250_C": 18.6, "log10_rate_constant_per_second": {"r²SCAN+rVV10": [3.4, 6.3, 8.3], "rev-vdW-DF2": [6.5, 8.8, 10.4], "optB88-vdW": [3.4, 6.3, 8.3], "HSE06-D3(BJ)": [0.0, 3.5, 5.9], "ωB97M-V": [1.4, 4.7, 6.9], "spread": [6.5, 5.3, 4.5]}}}, "fastest_reaction_by_r²SCAN+rVV10_at_250_C": {"equation": "O–H* + HfI₄ → O–HfI₃* + HI", "sort": "exchange of its I with the face's O–H", "lengths_at_its_top_Å": {"O–H, parting": 1.35, "H–I, forming": 1.8, "Hf–O, forming": 2.02}, "barrier_eV": {"r²SCAN+rVV10": 0.54, "rev-vdW-DF2": 0.51, "optB88-vdW": 0.49, "HSE06-D3(BJ)": 0.7, "ωB97M-V": 0.7, "spread": "0.21 eV (39%)"}, "top_eV": {"r²SCAN+rVV10": -0.81, "rev-vdW-DF2": -0.58, "optB88-vdW": -0.86, "HSE06-D3(BJ)": -0.94, "ωB97M-V": -0.83, "spread": "0.36 eV (44%)"}, "reaction_energy_with_the_by_product_in_the_gas_eV": {"r²SCAN+rVV10": -0.58, "rev-vdW-DF2": -0.41, "optB88-vdW": -0.64, "HSE06-D3(BJ)": -0.67, "ωB97M-V": -0.8, "spread": "0.39 eV (67%)"}, "the_same_with_the_product_settled_to_a_lower_form_which_the_rates_do_not_use_eV": {"r²SCAN+rVV10": -0.7, "rev-vdW-DF2": -0.58, "optB88-vdW": -0.75, "HSE06-D3(BJ)": -0.79, "ωB97M-V": -0.87, "spread": "0.29 eV (41%)"}, "desorption_barrier_of_the_by_product_eV": {"r²SCAN+rVV10": 0.32, "rev-vdW-DF2": 0.29, "optB88-vdW": 0.37, "HSE06-D3(BJ)": 0.41, "ωB97M-V": 0.3, "spread": "0.12 eV (38%)"}, "vibrations": "calculated", "log10_prefactor_per_second_at_250_C": 13.8}, "log10_rate_of_the_fastest_reaction_per_site_per_second": {"r²SCAN+rVV10": [4.0, 3.9, 3.9], "rev-vdW-DF2": [4.0, 3.9, 3.7], "optB88-vdW": [4.0, 3.9, 3.9], "HSE06-D3(BJ)": [4.0, 3.9, 3.9], "ωB97M-V": [4.0, 3.9, 3.9], "spread": [0.0, 0.0, 0.2]}}}, "comparison": {"about": "These are calculated steps on ideal slabs, and no forecast of whether or where a film grows, even where the methods agree. A rule that we built on such steps called 22 of 50 published cases of selective deposition rightly (44%), where always saying “no selectivity” gets 25. What follows comes from the same states as the rates above. The precursor's uptake is how often an empty site gains it for at least a second. Where the bound molecule stays that long, every collision is assumed to count, less any that a calculated saddle before that state turns back. Otherwise it's the collisions times the chance of its likeliest reaction that leaves its central atom there. It has a range where a product can fall back or carry that atom off, or where the whole molecule, if it ignored its neighbours, would fill most sites but leaves within a second, as the further step that uses that state up takes a second or no time. Where r²SCAN+rVV10 has a by-product leave within that second, its calculated exit is the further step, and gives no range.", "log10_of_the_precursor's_uptake_on_TiSi₂(001)_over_that_on_SiO₂": {"r²SCAN+rVV10": [0.0, 0.0, 0.0], "rev-vdW-DF2": [0.0, 0.0, 0.2], "optB88-vdW": [0.0, 0.0, 0.0], "spread": [0.0, 0.0, 0.2]}, "at_250_C": "By r²SCAN+rVV10, on TiSi₂(001) the precursor binds by 4.8 eV and stays, and is assumed to be taken up at every collision, which is an upper limit, as any barrier on its way in is left out. On SiO₂ the precursor is taken up by reacting (O–H* + HfI₄ → O–HfI₃* + HI), at about 10^4 s⁻¹. Its calculated uptake is within tenfold on the two by all 3 methods. It's over 1 s⁻¹ on both by all 3 methods."}, "run_times": {"about": "Measured hours of all the calculations that this pair draws on, most of which other records share. A card is a GPU.", "programs": ["dft", "dft", "PET-MAD-S 1.6.0", "simple-dftd3 1.7"], "r²SCAN+rVV10": {"core_hours": 214.13}, "rev-vdW-DF2": {"core_hours": 22.12}, "optB88-vdW": {"core_hours": 19.61}, "HSE06-D3(BJ)": {"core_hours": 0.84, "card_hours": 0.03}, "ωB97M-V": {"core_hours": 6.67, "card_hours": 0.06}, "searches, and other runs": {"core_hours": 61.39, "card_hours": 0.03}}}